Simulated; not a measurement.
{"formula": "Cu2SiS3", "space_group": "Cc", "property": "lattice thermal conductivity", "of": {"temperature_K": 600}, "method": {"name": "the phonons' Boltzmann equation with three-phonon, four-phonon and isotope scattering, and wave-like tunnelling between branches, on forces from r²SCAN", "program": "The DFT code, phono3py 4.13 and FourPhonon 1.3, with our own scripts for the force constants", "known_error": "In our tests near 300 K, some in PBEsol, crystals that were too anharmonic for this method or had imaginary modes came out at 0.3 to 4 times the measured value."}, "notes": ["The crystal is taken as perfectly ordered, and any mixing of its elements on one kind of site, as in a solid solution, would usually lower the conductivity, and greatly if their masses differ widely.", "An element's sites are numbered in the order in which the structure lists them.", "Wavevectors q are in the reciprocal axes of the conventional cell.", "The remaining notes are on the crystal's structure and ground state.", "r²SCAN puts Cu's and Ag's filled d levels too high, so such a compound's gap is typically 0.6 to 1.1 eV too narrow, and can close."], "caution": "Some of these results are doubtful; see the notes after them.", "values": {"conductivity_W_per_m_K": null}, "structure": {"cell": {"a": 6.308, "b": 11.103, "c": 6.288, "beta": 108.32}, "sites": [["Cu", "4a", 0, 0.0875, 0], ["Cu", "4a", 0, 0.2549, 0.4969], ["Si", "4a", 0.0215, 0.4152, 0.0197], ["S", "4a", 0.3716, 0.4158, 0.1168], ["S", "4a", 0.3821, 0.2387, 0.6171], ["S", "4a", 0.387, 0.0758, 0.1442]], "relaxed_in": "r²SCAN", "starting_structure": "a calculated one from the Materials Project"}, "ground_state": {"method": "r²SCAN", "program": "dft", "energy_above_hull_meV_per_atom": 6, "magnetic_order": "none"}, "notes_on_the_results": {"notes": ["The conductivity isn't settled, since at 600 K the calculated widths of its phonons are on average 8.5% of their frequencies, and we trust this perturbation theory only up to 8%. The fitted force constants give no imaginary phonon.", "The solution itself came to 2.13 W/(m K), as a mean over directions. That and the figures below may be far off, and count as no values. In our tests, crystals that were too anharmonic mostly came out at 0.4 to 0.9 times their measured conductivities, but CuI at 4 times. The force constants were fitted to the forces in 142 randomly displaced supercells, with Born charges found by perturbation theory with r²SCAN.", "By direction, the solution came to 2.29 W/(m K) along a, 2.00 along b and 2.19 along c, and its principal values are 2.00, 2.02 and 2.36. The lowest lies along b.", "The heat capacity is 2.29 MJ/(m³ K). In displacements as large as classical thermal motion's, the cubic forces are 29% of the harmonic ones. The strongest bonds set that figure, which says little of a loosely held atom. Over all the modes, most of which carry little heat, the phonons' widths are on average 8.5% of their frequencies. Four-phonon collisions make 22% of the scattering of those that carry the heat.", "Half of the heat is carried by phonons below 37 cm⁻¹, and nine tenths below 63, in a spectrum that reaches 579 and whose widest gap runs from 427 to 474. Half is carried by free paths of over 57 nm, in modes that hold 0.19% of the heat capacity. Half is carried by phonons that are faster than 3.0 km/s, and half by those that live longer than 16 ps. These medians follow whichever modes still carry the heat, so more scattering can raise them.", "By frequency, 13% of the heat is carried below 20 cm⁻¹, and from there, in steps of 10 cm⁻¹, the shares are 21, 27, 16, 11, 6 and 2%, with 5% above 80. By branch, counted from the lowest at each wavevector, the first 6 carry 39, 37, 18, 0, 1 and 0%, and the other 30 together 4%.", "These are the 8 modes with the largest shares of the heat on this mesh of 810 wavevectors, each with its number of equivalent wavevectors, its frequency, speed and lifetime, and their joint share: branch 2 at q = (1/9, 0, 0), ×2, 18 cm⁻¹, 3.0 km/s, 94 ps, 4.1%; branch 2 at q = (0, 1/5, 0), ×2, 22 cm⁻¹, 3.6 km/s, 56 ps, 3.4%; branch 3 at q = (0, 1/5, 0), ×2, 36 cm⁻¹, 5.8 km/s, 20 ps, 3.3%; branch 1 at q = (1/9, 1/5, 0), ×4, 25 cm⁻¹, 3.4 km/s, 34 ps, 3.2%; branch 1 at q = (0, 1/5, 1/9), ×4, 24 cm⁻¹, 3.3 km/s, 33 ps, 2.8%; branch 1 at q = (1/9, 0, 0), ×2, 17 cm⁻¹, 3.0 km/s, 68 ps, 2.8%; branch 2 at q = (1/9, 1/5, 0), ×4, 31 cm⁻¹, 3.4 km/s, 29 ps, 2.8%; branch 3 at q = (1/9, 0, 0), ×2, 39 cm⁻¹, 5.9 km/s, 17 ps, 2.7%. The modes nearest Γ also stand for the longer waves that the mesh misses, so their shares, and those of the lowest frequencies, depend on the mesh. The four-phonon rates are sampled at random, so the lifetime and share of a mode that is scattered mostly that way can be far off.", "It would be 27% higher without four-phonon scattering, the same with one isotope of each element, and the same by relaxation times. Tunnelling between modes gives 11% of it, or 0.24 W/(m K), which is left out of the shares of the heat above. Our own correction for the longest sound waves, which phono3py's mesh samples poorly, gives 19% of the conductivity. In grains of 100 nm, whose walls scatter every phonon, it is 1.32 W/(m K), or 62% as much. Of the heat in those grains, tunnelling aside, half is carried below 46 cm⁻¹ and nine tenths below 73, and the lowest three branches carry 90%. With the bulk crystal's tunnelling, the conductivity within such a grain is 1.37 W/(m K) along a, 1.25 along b and 1.38 along c. Tunnelling isn't calculated again for the mean values without four-phonon scattering, with one isotope of each element and in grains, but is held at 0.24 W/(m K).", "By the fitted force constants, the lowest optical mode at Γ is 70 cm⁻¹, moving the atoms mostly along a, with 81% of its kinetic energy on Cu (43% on Cu2 and 38% on Cu1) and 17% on S; and the lowest mode of the waves that double the cell, at q = (0, 0, 1/2), is 56 cm⁻¹, moving the atoms mostly along a, with 69% of its kinetic energy on Cu (37% on Cu2 and 32% on Cu1) and 26% on S.", "At 600 K its phonons are strongly damped. Heat then also shifts their frequencies, which is left out, and can change the value by a third or more.", "A separate calculation of its harmonic spectrum, by frozen waves, found no imaginary mode at its own wavevectors."]}, "run_times": {"this_property": ["Drawing of randomly displaced supercells: 2 s on 4 vCPUs (AMD EPYC).", "r²SCAN single point, 116 runs: from 9 s (48 atoms, 2×2×2 k-mesh) to 24 s (60 atoms, 16 k-points) on 16 vCPUs (AMD EPYC), summing to 28 min.", "r²SCAN single point, 30 runs (36 atoms): from 16 s (9 k-points) to 32 s (12 k-points) on 4 vCPUs (AMD EPYC), summing to 13 min.", "r²SCAN DFPT permittivity and Born charges with their ground state (12 atoms, 80 k-points, further k-points of its own for the field's response): 5 s on one H100 GPU.", "phono3py and FourPhonon, phonon Boltzmann transport with three-phonon scattering and randomly sampled four-phonon processes, after a fit of force constants to given forces (12 atoms, 810 three-phonon q-points): 10 min on 16 vCPUs (AMD EPYC).", "Together these used 11 vCPU-hours and 5 s of an H100."]}}